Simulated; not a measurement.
{"formula": "NaReO4", "space_group": "I4_1/a", "property": "surface energy and band edges", "of": {"face": "(1 1 2)", "termination": "O, with O at 0.85 Å, O at 1.07 Å and O at 1.46 Å beneath it as cut"}, "method": {"name": "r²SCAN on a slab, with HSE06 for the band edges that are marked so", "program": "dft", "known_error": "In our tests on ten faces, ionisation energies were on average 0.4 eV off in HSE06 and 0.8 in r²SCAN, and up to 1.1 and 1.7 too low (MgO), and seven faces' affinities 0.3 and 0.4 eV off on average, and up to 0.9 and 1.2; the surface energy is untested."}, "notes": ["The cut isn't flat, but goes round some atoms.", "The cut breaks 15.3 Na–O (2.50 to 2.61 Å) bonds per nm², for the two new faces together.", "The slab is bare and stoichiometric. A learned potential (PET-OMat) chose its cut and starting positions, from which r²SCAN relaxed it, with its middle held. A reconstruction may have been missed.", "The values leave out spin–orbit coupling.", "The remaining notes are on the crystal's structure and ground state.", "The gap in r²SCAN is typically 20 to 30% too narrow, by our tests."], "structure": {"origin_choice": 2, "cell": {"a": 5.345, "c": 11.575}, "sites": [["Na", "4a", 0, 0.25, 0.125], ["Re", "4b", 0, 0.25, 0.625], ["O", "16f", 0.1351, 0.0188, 0.7094]], "relaxed_in": "r²SCAN", "starting_structure": "a calculated one from the Materials Project", "slab": {"atoms": 72, "thickness_A": 19.0, "surface_cell": {"a": 6.91, "b": 7.56, "gamma": 90.0}}}, "values": {"surface_energy_J_per_m2": 0.23, "ionisation_energy_eV": 8.37, "electron_affinity_eV": 4.3, "ionisation_energy_hse06_eV": 9.15, "electron_affinity_hse06_eV": 4.01, "gap_at_face_eV": 4.07, "tensile_surface_stress_averaged_over_directions_N_per_m": 0.3, "outer_atoms_move_out_from_slab_middle_A": {"O": 0.05}}, "ground_state": {"method": "r²SCAN", "program": "dft", "energy_above_hull_meV_per_atom": 0, "magnetic_order": "none"}, "run_times": {"this_property": ["The learned potential PET-OMat, first guess at the structure, which DFT may not use (12 atoms): 7 s on 4 vCPUs (AMD EPYC).", "The learned potential PET-OMat, screening and relaxations of candidate slabs, 4 runs (at most 128 atoms): from 68 s (1 face) to 8.7 min (14 faces) on 16 vCPUs, summing to 14 min.", "r²SCAN relaxation in a fixed cell, 8 runs (9 k-points, cell with vacuum): from 8 s (24 atoms, 5 steps) to 45 s (72 atoms, 5 steps) on 16 vCPUs (Intel Xeon), summing to 3.0 min.", "r²SCAN single point, 8 runs (cell with vacuum): from 8 s (36 atoms, 16 k-points) to 23 s (72 atoms, 9 k-points) on 16 vCPUs, summing to 2.2 min.", "r²SCAN single point, 7 runs: from 7 s (12 atoms, 80 k-points) to 29 s (36 atoms, 6 k-points, cell with vacuum) on 4 vCPUs, summing to 2.2 min.", "r²SCAN single point with band energies, 4 runs (cell with vacuum): from 26 s (36 atoms, 16 k-points, bands at 38 k-points) to 58 s (72 atoms, 9 k-points, bands at 20 k-points) on 16 vCPUs, summing to 2.8 min.", "r²SCAN single point with band energies, 2 runs (12 atoms, bands at 1 k-point): 6 s (32 k-points) and 7 s (4×4×4 k-mesh) on 4 vCPUs (Intel Xeon).", "HSE06 single point, 5 runs: from 8 s (12 atoms, 32 k-points) to 44 s (36 atoms, 6 k-points, cell with vacuum) on 16 vCPUs, summing to 2.2 min.", "Together these used 6.6 vCPU-hours.", "These runs were for 4 cuts of its faces together."]}}